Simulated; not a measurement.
{"material": "amorphous Ge₂₇Te₃₆Se₂₇S₁₀", "family": "selector and phase-change alloys", "design": {"base": "Te", "second": "Ge", "second_percent": 27, "third": "S", "third_percent": 10, "fourth": "Se", "fourth_percent": 27}, "nominal_atomic_percent": {"Ge": 27.0, "S": 10.0, "Se": 27.0, "Te": 36.0}, "method": "One cell of this glass, which learned potentials quenched from the melt and DFT then relaxed. One cell's values scatter about the glass's. The melts were cooled under a load, which was chosen to bring six trial glasses near their measured densities. So fast a quench leaves more disorder than a real glass has, and the composition may really crystallise or unmix. VASP then calculated the cells in r²SCAN+rVV10 at one k-point, without spin. A learned potential proposes how the ions follow a strain or a field, and directions in which it slides are pinned. That can leave one cell's modulus a fifth too high. The moduli are Voigt's averages, an upper bound. Neighbours are counted within 0.4 Å of the sum of their covalent radii but not across four-membered rings, and their means are over the atoms. The mean bond length averages each kind of bond's median. The formation energy is from the elements' crystals and molecules, with no correction. The electrons' responses are plain r²SCAN's. The spectrum is of independent electrons on a finer mesh, with the empty bands raised by HSE06's shift. Tauc's line is fitted where α is 100,000 to 400,000 per cm. The index is at 1550 nm, from that spectrum alone. The index leaves out the defects' absorption, below the Tauc gap or under 0.25 eV in r²SCAN. A nearly gapless cell's index can be a fifth from the others'.", "check_against_measurements": {"summary": "Against measurements on chalcogenide films and glasses, this method's mean error, and its root-mean-square error in a change, were: density 3% low and 4% (32 cases, and 1 with no value); Young's modulus 14% low and 20% (32 cases); index 7% high and 11% (18 cases); dielectric constant κ 4% high and 24% (8 cases, and 2 with no value); Tauc gap 22% low and 29% (27 cases). Over amorphous materials of all sorts, they were 1% high and 2% for 50 bond lengths, and 1% high and 13% for 53 coordination numbers. Between like materials the Tauc gap did no better than predicting no change. There were too few cases to judge dielectric constant κ. No formation energy or thermal conductivity was compared.", "properties": {"density": {"bar": "met", "least_change_taken_as_resolved": "10%"}, "Young's modulus": {"bar": "missed, with an error in a change of 20%, against a bar of 13% and 44% for predicting no change", "least_change_taken_as_resolved": "22%"}, "refractive index": {"bar": "missed, with an error in a change of 11%, against a bar of 3.5% and 22% for predicting no change", "least_change_taken_as_resolved": "13%"}, "mean bond length": {"bar": "missed, with an error in a change of 2.7% among films, against a bar of 2% and 22% for predicting no change", "least_change_taken_as_resolved": "4%"}, "mean coordination number": {"bar": "missed, with an error in a change of 13% (15% among films), against a bar of 10% and 69% for predicting no change", "least_change_taken_as_resolved": "17%"}}, "failed": {"Tauc gap, between like materials": "an error in a change of 29%, against a bar of 9% and 24% for predicting no change"}}, "atoms_in_the_cell": {"Ge": 27, "S": 10, "Se": 27, "Te": 36}, "density_g_per_cm3": 4.533, "youngs_modulus_gpa": 18.758, "mean_coordination": 2.58, "mean_bond_length_angstrom": 2.493, "formation_energy_ev_per_atom": -0.086, "bulk_modulus_gpa": 14.324, "shear_modulus_gpa": 7.317, "failures": [], "structure_from_the_learned_potential": {"cubic_cell_side_angstrom": 14.767, "positions_angstrom": {"Ge": [[9.044, 0.311, 13.138], [6.724, 10.589, 4.419], [13.898, 10.877, 8.425], [8.76, 13.412, 9.915], [1.717, 6.834, 10.843], [10.905, 1.856, 4.039], [8.115, 3.72, 5.104], [6.207, 8.221, 1.895], [9.074, 1.865, 7.356], [13.907, 6.34, 5.977], [0.083, 8.76, 3.262], [12.38, 9.645, 1.248], [5.747, 4.587, 2.384], [14.221, 3.446, 3.817], [5.653, 11.667, 1.339], [9.492, 7.251, 0.257], [2.694, 10.304, 8.76], [6.814, 4.353, 10.658], [7.147, 4.956, 13.757], [13.232, 12.48, 3.068], [5.914, 1.042, 10.893], [7.817, 11.362, 7.215], [10.601, 14.286, 1.123], [3.535, 14.149, 2.3], [0.557, 0.118, 4.796], [4.928, 7.457, 9.745], [1.699, 13.878, 8.215]], "S": [[0.98, 10.065, 7.423], [6.376, 2.609, 9.348], [7.549, 1.651, 5.54], [3.852, 11.964, 2.662], [0.503, 2.277, 5.479], [7.409, 3.948, 0.965], [12.806, 4.971, 4.61], [5.707, 9.705, 0.271], [5.315, 8.957, 3.806], [11.235, 1.695, 6.207]], "Se": [[7.659, 7.239, 13.503], [3.373, 5.678, 9.613], [6.47, 5.337, 4.513], [3.303, 12.503, 9.329], [6.361, 13.662, 10.036], [8.491, 7.718, 2.388], [12.825, 2.055, 2.554], [5.209, 4.627, 12.439], [10.198, 1.609, 14.75], [2.17, 9.322, 10.986], [5.179, 0.682, 3.371], [0.999, 7.469, 5.011], [13.147, 13.931, 4.963], [8.543, 9.721, 5.647], [12.819, 7.745, 2.601], [0.363, 11.133, 3.561], [5.822, 13.404, 14.488], [3.61, 14.345, 14.653], [8.891, 4.457, 7.182], [6.881, 1.442, 13.057], [1.255, 0.015, 2.524], [7.622, 11.798, 2.599], [2.242, 13.673, 5.912], [4.707, 6.444, 1.312], [9.819, 14.574, 3.358], [9.72, 3.793, 3.377], [0.925, 4.697, 2.348]], "Te": [[7.128, 10.23, 9.476], [9.569, 13.247, 7.477], [10.204, 0.531, 10.832], [0.41, 4.875, 7.694], [13.146, 13.714, 0.726], [7.318, 6.61, 9.488], [13.498, 6.316, 13.95], [2.603, 1.497, 8.781], [5.654, 12.25, 6.059], [1.6, 3.092, 0.491], [13.68, 2.371, 9.922], [11.824, 7.624, 6.955], [1.793, 8.438, 1.346], [0.637, 12.96, 12.112], [1.816, 6.561, 13.362], [1.651, 12.016, 14.553], [12.798, 1.966, 12.488], [9.193, 11.133, 11.084], [12.916, 11.822, 12.365], [3.823, 2.839, 2.963], [13.356, 9.603, 10.654], [4.625, 8.984, 7.642], [11.047, 5.19, 0.341], [11.041, 11.143, 2.901], [11.473, 3.806, 8.819], [14.71, 9.749, 14.468], [9.148, 12.741, 14.277], [14.205, 6.513, 9.691], [4.578, 8.95, 11.863], [8.986, 3.779, 12.132], [10.871, 9.174, 13.962], [12.284, 10.256, 6.455], [14.744, 3.98, 13.063], [3.307, 1.134, 11.388], [13.954, 13.479, 8.859], [10.832, 5.505, 10.87]]}}, "structure_relaxed_by_dft": {"cubic_cell_side_angstrom": 14.888, "positions_angstrom": {"Ge": [[9.118, 0.368, 13.282], [6.751, 10.638, 4.431], [14.153, 10.914, 8.506], [8.797, 13.566, 10.054], [1.872, 6.772, 10.949], [10.891, 1.819, 4.068], [8.129, 3.811, 5.137], [6.122, 8.421, 1.84], [9.243, 1.99, 7.426], [13.962, 6.396, 5.992], [14.805, 8.813, 3.158], [12.525, 10.285, 1.157], [6.029, 4.746, 2.249], [14.197, 3.368, 3.88], [5.663, 11.876, 1.403], [9.466, 7.663, 0.109], [2.849, 10.268, 8.966], [7.044, 4.223, 10.562], [7.282, 5.22, 13.668], [13.19, 12.488, 3.26], [6.01, 0.98, 11.154], [7.794, 11.443, 7.324], [10.58, 14.38, 1.207], [3.586, 14.423, 2.31], [0.569, 0.11, 4.817], [5.213, 7.321, 9.868], [1.879, 13.9, 8.265]], "S": [[1.132, 9.999, 7.615], [6.601, 2.344, 9.46], [7.529, 1.799, 5.775], [3.925, 12.25, 2.784], [0.395, 2.246, 5.547], [7.722, 4.265, 0.775], [12.861, 4.995, 4.635], [5.459, 9.92, 0.307], [5.292, 9.04, 3.821], [11.292, 1.69, 6.224]], "Se": [[7.723, 7.511, 13.349], [3.42, 5.78, 9.486], [6.63, 5.513, 4.423], [3.486, 12.517, 9.365], [6.426, 13.649, 10.54], [8.418, 7.962, 2.243], [12.801, 1.992, 2.593], [5.412, 4.723, 12.269], [10.386, 1.582, 0.009], [2.356, 9.28, 11.213], [5.186, 0.828, 3.466], [0.84, 7.612, 4.99], [13.315, 14.005, 5.095], [8.483, 9.739, 5.767], [12.628, 8.078, 2.495], [0.311, 11.172, 3.32], [5.904, 13.684, 14.752], [3.664, 14.567, 14.82], [9.25, 4.619, 7.071], [7.018, 1.598, 13.241], [1.229, 14.869, 2.52], [7.699, 11.804, 2.585], [2.329, 13.841, 5.915], [4.818, 6.511, 1.196], [9.753, 14.702, 3.408], [9.691, 3.747, 3.385], [0.931, 4.277, 2.332]], "Te": [[7.252, 10.306, 9.624], [9.403, 13.482, 7.518], [10.296, 0.565, 10.97], [0.336, 4.953, 7.766], [13.082, 13.669, 0.881], [7.298, 6.09, 8.782], [13.413, 6.357, 0.347], [2.77, 1.393, 8.879], [5.651, 12.282, 6.067], [0.72, 2.731, 0.338], [13.767, 2.394, 10.031], [11.944, 7.755, 7.001], [1.58, 8.107, 1.297], [0.739, 12.921, 12.24], [2.128, 6.054, 13.355], [1.582, 11.881, 14.69], [12.835, 1.932, 12.568], [9.485, 11.279, 11.019], [13.042, 11.982, 12.292], [4.092, 3.015, 2.654], [13.538, 9.711, 10.75], [4.837, 9.023, 7.868], [10.827, 5.437, 0.502], [11.04, 11.135, 3.474], [11.651, 3.999, 9.102], [0.137, 9.503, 14.31], [9.093, 12.91, 14.43], [14.437, 6.641, 9.798], [4.75, 8.761, 12.045], [9.173, 3.937, 12.227], [10.905, 9.507, 14.016], [12.568, 10.346, 6.452], [14.473, 4.315, 13.213], [3.41, 1.218, 11.526], [14.302, 13.524, 8.974], [11.098, 5.703, 11.142]]}}, "run_times": ["melt and quench on a learned NEP in LAMMPS, and an anneal on PET-MAD-S 1.6, 6 runs (100 atoms): 680 to 829 s each on 4 vCPUs (AMD EPYC, Intel Xeon).", "r²SCAN+rVV10 relaxation in VASP, 6 runs (100 atoms): 759 to 2,268 s each on 16 vCPUs (AMD EPYC, Intel Xeon).", "r²SCAN response to a field in VASP, 4 runs (100 atoms): 1,454 to 3,827 s each on 16 vCPUs (AMD EPYC, Intel Xeon).", "r²SCAN+rVV10 force constants in VASP, 4 runs (100 atoms): 530 to 890 s each on 16 vCPUs (AMD EPYC, Intel Xeon).", "r²SCAN+rVV10 elastic constants in VASP, 6 runs (100 atoms): 949 to 1,512 s each on 16 vCPUs (AMD EPYC, Intel Xeon).", "HSE06 levels in VASP, 4 runs (100 atoms): 220 to 314 s each on 16 vCPUs (AMD EPYC, Intel Xeon).", "r²SCAN optical spectrum in VASP, 4 runs (100 atoms): 610 to 875 s each on 16 vCPUs (AMD EPYC, Intel Xeon)."]}